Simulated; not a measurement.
{"formula": "Ba4SrGa5Sn", "space_group": "P-6m2", "property": "surface energy and work function", "of": {"face": "(1 0 -1 1)", "terminations": ["Ba (out of BaGa), with Sr (out of BaSr) at 0.60 Å and Ga3Sn at 2.11 Å beneath it as cut", "Ba (out of BaSr), with Ga (out of BaGa) at 0.65 Å and BaGa at 1.56 Å beneath it as cut"]}, "method": {"name": "r²SCAN on a slab", "program": "dft", "known_error": "In our r²SCAN tests, work functions were 0.2 eV too low on average and up to 0.7 (37 faces of 16 crystals), and five elements' mean surface energies within 21% of measurement; compounds' are untested."}, "notes": ["The surface stress is rough: in our test on one face of a metal, it went from 0.8 to 1.9 N/m with the mesh and the thickness.", "The cut isn't flat, but goes round some atoms.", "The cut breaks 14.0 Ba–Ga (3.44 to 3.69 Å), 7.0 Ba–Ba (3.70 to 4.43 Å), 5.6 Ba–Sn (3.59 to 4.09 Å), 4.2 Ba–Sr (4.09 Å), 2.8 Ga–Ga (2.71 Å), 1.4 Sr–Ga (3.55 Å) and 1.4 Sr–Sn (3.44 Å) bonds per nm², for the two new faces together.", "The slab's two sides differ, so its energy and stress are their means, and any pair of numbers is in the order of the terminations.", "The slab is bare and stoichiometric. A learned potential (PET-OMat) chose its cut and starting positions, from which r²SCAN relaxed it, with its middle held. A reconstruction may have been missed, and no other thickness was tried.", "The values leave out spin–orbit coupling."], "structure": {"cell": {"a": 5.958, "c": 10.861}, "sites": [["Ba", "2g", 0, 0, 0.3302], ["Ba", "2h", "1/3", "2/3", 0.204], ["Sr", "1e", "2/3", "1/3", 0], ["Ga", "2i", "2/3", "1/3", 0.3269], ["Ga", "3k", 0.485, 0.515, 0.5], ["Sn", "1a", 0, 0, 0]], "relaxed_in": "r²SCAN", "starting_structure": "a calculated one from the Open Quantum Materials Database", "slab": {"atoms": 33, "thickness_A": 14.0, "surface_cell": {"a": 5.96, "b": 12.39, "gamma": 76.1}}}, "values": {"mean_surface_energy_J_per_m2": 0.69, "work_function_eV": [2.1, 2.12], "mean_tensile_surface_stress_averaged_over_directions_N_per_m": 0.8, "outer_atoms_move_out_from_slab_middle_A": [{"Ba": -0.14}, {"Ba": 0.02}]}, "ground_state": {"method": "r²SCAN", "program": "dft", "energy_above_hull_meV_per_atom": 12, "magnetic_order": "none"}, "notes_on_the_results": {"notes": ["Another cut of this face gives 0.62 J/m², as the mean of its two sides."]}, "run_times": {"this_property": ["The learned potential PET-OMat, first guess at the structure, which DFT may not use (11 atoms): 7 s on 4 vCPUs (AMD EPYC).", "The learned potential PET-OMat, screening and relaxations of candidate slabs, 3 runs (at most 112 atoms): from 61 s (1 face) to 3.9 min (12 faces) on 16 vCPUs, summing to 6.6 min.", "r²SCAN relaxation in a fixed cell, 6 runs (cell with vacuum): from 18 s (11 atoms, 49 k-points, 4 steps) to 3.2 min (33 atoms, 21 k-points, 6 steps) on 16 vCPUs, summing to 7.3 min.", "r²SCAN single point, 2 runs (11 atoms): 54 s (100 k-points, cell with vacuum) and 70 s (600 k-points) on 4 vCPUs (Intel Xeon).", "r²SCAN single point, 8 runs: from 56 s (22 atoms, 50 k-points, cell with vacuum) to 3.2 min (33 atoms, 50 k-points, cell with vacuum) on 16 vCPUs, summing to 14 min.", "Together these used 7.6 vCPU-hours.", "These runs were for 6 cuts of its faces together."]}}